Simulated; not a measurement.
{"material": "amorphous Sb₄₉Ge₁₃Se₃₈", "family": "selector and phase-change alloys", "design": {"base": "Sb", "second": "Ge", "second_percent": 13, "third": "Se", "third_percent": 38, "fourth": null, "fourth_percent": 0}, "nominal_atomic_percent": {"Ge": 13.0, "Sb": 49.0, "Se": 38.0}, "method": "One cell of this glass, which learned potentials quenched from the melt and DFT then relaxed. One cell's values scatter about the glass's. The melts were cooled under a load, which was chosen to bring six trial glasses near their measured densities. So fast a quench leaves more disorder than a real glass has, and the composition may really crystallise or unmix. VASP then calculated the cells in r²SCAN+rVV10 at one k-point, without spin. A cell counts as relaxed if no force is over 0.15 eV/Å. A learned potential proposes how the ions follow a strain or a field, and directions in which it slides are pinned. That can leave one cell's modulus a fifth too high. The moduli are Voigt's averages, an upper bound. Neighbours are counted within 0.4 Å of the sum of their covalent radii but not across four-membered rings, and their means are over the atoms. The mean bond length averages each kind of bond's median. The formation energy is from the elements' crystals and molecules, whose runs had their own cutoff and k-meshes, with no correction. The electrons' responses are plain r²SCAN's. The spectrum is of independent electrons on a finer mesh, with the empty bands raised by HSE06's shift. Tauc's line is fitted where α is 100,000 to 400,000 per cm. The index is at 1550 nm, from that spectrum alone. The index leaves out the defects' absorption, below the Tauc gap or under 0.25 eV in r²SCAN. A nearly gapless cell's index can be a fifth from the others'.", "check_against_measurements": {"summary": "Against measurements on chalcogenide films and glasses, this method's mean error, and its root-mean-square error in a change, were: density 3% low and 4% (32 cases, and 1 with no value); Young's modulus 14% low and 20% (32 cases); index 7% high and 11% (18 cases); dielectric constant κ 4% high and 24% (8 cases, and 2 with no value); Tauc gap 22% low and 29% (27 cases). Over amorphous materials of all sorts, they were 1% high and 2% for 50 bond lengths, and 1% high and 13% for 53 coordination numbers. Between like materials the Tauc gap did no better than predicting no change. There were too few cases to judge dielectric constant κ. No formation energy or thermal conductivity was compared.", "properties": {"density": {"bar": "met", "least_change_taken_as_resolved": "10%"}, "Young's modulus": {"bar": "missed, with an error in a change of 20%, against a bar of 13% and 44% for predicting no change", "least_change_taken_as_resolved": "22%"}, "refractive index": {"bar": "missed, with an error in a change of 11%, against a bar of 3.5% and 22% for predicting no change", "least_change_taken_as_resolved": "13%"}, "mean bond length": {"bar": "missed, with an error in a change of 2.7% among films, against a bar of 2% and 22% for predicting no change", "least_change_taken_as_resolved": "4%"}, "mean coordination number": {"bar": "missed, with an error in a change of 13% (15% among films), against a bar of 10% and 69% for predicting no change", "least_change_taken_as_resolved": "17%"}}, "failed": {"Tauc gap, between like materials": "an error in a change of 29%, against a bar of 9% and 24% for predicting no change"}}, "atoms_in_the_cell": {"Ge": 13, "Sb": 50, "Se": 39}, "density_g_per_cm3": 5.402, "youngs_modulus_gpa": 25.746, "mean_coordination": 2.804, "mean_bond_length_angstrom": 2.68, "formation_energy_ev_per_atom": -0.058, "refractive_index": 4.514, "tauc_gap_ev": 0.499, "bulk_modulus_gpa": 19.063, "shear_modulus_gpa": 10.097, "electronic_dielectric_constant": 17.459, "hse06_gap_between_levels_at_gamma_ev": 0.689, "failures": [], "structure_from_the_learned_potential": {"cubic_cell_side_angstrom": 14.422, "positions_angstrom": {"Ge": [[5.917, 3.597, 9.931], [2.797, 12.18, 13.832], [3.916, 6.561, 4.664], [8.152, 11.838, 6.712], [1.658, 1.426, 1.679], [2.3, 10.449, 6.576], [5.724, 11.976, 7.158], [6.916, 12.743, 2.039], [11.934, 2.008, 12.46], [14.408, 2.161, 9.793], [11.436, 5.065, 4.861], [9.361, 12.938, 4.834], [1.176, 0.684, 5.344]], "Sb": [[8.414, 9.393, 3.638], [1.432, 7.127, 8.596], [12.996, 11.941, 6.664], [7.949, 4.847, 13.323], [4.056, 11.059, 10.294], [9.288, 2.011, 5.597], [5.996, 7.085, 7.433], [5.176, 1.034, 14.077], [11.675, 6.973, 8.642], [7.262, 12.069, 12.015], [9.663, 1.654, 1.342], [0.483, 8.602, 6.276], [7.721, 8.889, 9.617], [13.749, 7.455, 10.592], [9.391, 6.698, 10.495], [6.032, 9.492, 11.92], [8.337, 5.505, 2.783], [14.107, 1.068, 13.589], [8.703, 5.53, 6.851], [2.632, 0.08, 7.475], [12.655, 13.459, 9.859], [11.853, 7.928, 1.723], [1.199, 12.101, 8.262], [13.176, 12.963, 0.169], [12.285, 14.027, 2.642], [0.797, 3.834, 12.736], [10.457, 0.068, 11.424], [9.518, 2.233, 9.768], [0.012, 9.2, 13.655], [7.791, 0.909, 7.868], [9.483, 7.252, 0.117], [11.032, 3.712, 7.096], [8.694, 12.088, 0.133], [2.739, 4.957, 10.943], [0.969, 5.583, 0.638], [4.483, 13.577, 5.447], [1.297, 13.065, 1.454], [3.199, 8.905, 1.53], [11.617, 9.85, 8.465], [5.733, 6.963, 1.667], [10.753, 11.442, 3.117], [2.002, 3.401, 8.609], [0.122, 12.906, 4.345], [2.828, 11.531, 4.255], [0.797, 4.095, 4.157], [4.516, 9.67, 7.799], [12.882, 3.99, 10.973], [0.664, 14.396, 11.156], [7.265, 3.31, 1.26], [9.547, 10.886, 10.517]], "Se": [[5.596, 12.971, 9.333], [10.725, 4.161, 2.818], [2.425, 7.544, 13.795], [13.041, 0.998, 8.187], [10.554, 8.152, 12.326], [6.333, 11.005, 3.575], [4.507, 10.691, 0.164], [4.898, 14.039, 1.81], [12.315, 10.137, 4.731], [5.614, 6.013, 13.654], [3.183, 2.68, 0.326], [13.556, 10.044, 10.2], [11.925, 10.08, 0.245], [2.786, 1.651, 3.864], [7.461, 2.474, 11.378], [9.414, 12.683, 8.565], [0.335, 5.067, 7.501], [1.803, 7.556, 4.243], [14.201, 2.963, 1.958], [3.965, 13.713, 12.434], [7.865, 9.127, 0.742], [7.974, 14.375, 3.496], [13.912, 2.389, 5.602], [10.175, 7.051, 5.328], [13.466, 6.056, 4.27], [4.053, 2.663, 11.072], [5.813, 5.949, 10.029], [6.212, 3.024, 7.673], [3.982, 5.538, 6.778], [7.244, 4.509, 4.925], [5.673, 8.118, 4.773], [8.323, 0.262, 13.987], [10.944, 0.005, 5.797], [8.714, 9.581, 6.421], [0.715, 10.027, 1.61], [13.029, 6.403, 14.361], [4.1, 5.147, 2.791], [1.275, 11.144, 12.326], [10.742, 3.337, 13.988]]}}, "structure_relaxed_by_dft": {"cubic_cell_side_angstrom": 14.594, "positions_angstrom": {"Ge": [[6.007, 3.832, 10.037], [2.827, 12.182, 14.105], [4.039, 6.592, 4.576], [8.142, 12.036, 6.778], [1.687, 1.296, 1.761], [2.357, 10.566, 6.479], [5.718, 12.193, 7.315], [7.114, 12.946, 2.05], [12.172, 2.012, 12.659], [0.047, 2.24, 9.98], [11.61, 5.128, 4.962], [9.468, 13.099, 4.93], [1.078, 0.719, 5.371]], "Sb": [[8.334, 9.449, 3.731], [1.47, 7.332, 8.499], [13.089, 11.941, 6.766], [8.051, 4.89, 13.496], [4.177, 11.127, 10.442], [9.465, 1.987, 5.77], [6.136, 7.328, 7.364], [5.151, 0.939, 14.231], [11.891, 7.169, 8.733], [7.249, 12.191, 12.294], [9.811, 1.68, 1.331], [0.542, 8.687, 6.102], [7.914, 9.007, 9.738], [14.015, 7.677, 10.58], [9.633, 6.864, 10.632], [6.12, 9.544, 12.006], [8.569, 5.423, 2.852], [14.319, 0.964, 13.844], [8.751, 5.53, 6.93], [2.359, 14.579, 7.601], [12.753, 13.724, 9.907], [11.987, 7.918, 1.742], [1.091, 12.046, 8.252], [13.014, 13.088, 0.071], [12.235, 14.07, 2.597], [0.854, 3.843, 12.888], [10.605, 0.124, 11.556], [9.63, 2.322, 9.953], [0.084, 9.307, 13.901], [7.894, 0.997, 8.065], [9.598, 7.342, 0.123], [11.152, 3.779, 7.228], [8.869, 12.233, 0.12], [2.737, 5.14, 11.103], [0.95, 5.568, 0.657], [4.43, 13.906, 5.717], [0.994, 12.784, 1.424], [3.527, 8.824, 1.456], [11.666, 10.057, 8.618], [5.859, 6.896, 1.452], [10.812, 11.498, 3.222], [2.066, 3.552, 8.79], [0.106, 13.044, 4.348], [2.908, 11.937, 4.269], [0.854, 4.131, 4.222], [4.537, 9.842, 7.856], [13.106, 4.069, 11.203], [0.596, 14.542, 11.303], [7.4, 3.337, 1.277], [9.556, 11.139, 10.728]], "Se": [[5.636, 13.126, 9.537], [10.95, 4.215, 2.879], [2.442, 7.634, 13.963], [13.295, 1.119, 8.297], [10.725, 8.273, 12.536], [6.465, 11.276, 3.655], [4.664, 10.744, 0.089], [5.03, 14.129, 1.819], [12.442, 10.191, 4.756], [5.639, 5.939, 13.661], [3.307, 2.596, 0.45], [13.52, 10.243, 10.451], [12.083, 10.098, 0.364], [2.78, 1.714, 4.023], [7.527, 2.66, 11.51], [9.422, 12.828, 8.687], [0.344, 5.153, 7.647], [1.911, 7.573, 4.136], [14.496, 3.075, 1.957], [3.72, 13.887, 12.7], [7.95, 9.203, 0.718], [8.15, 14.589, 3.522], [14.009, 2.459, 5.595], [10.264, 7.076, 5.427], [13.67, 6.107, 4.417], [4.177, 2.935, 11.283], [5.893, 6.185, 9.994], [6.377, 3.162, 7.803], [4.101, 5.744, 6.773], [7.394, 4.449, 4.97], [5.667, 8.337, 4.674], [8.504, 0.232, 14.145], [11.094, 14.533, 5.972], [8.729, 9.77, 6.404], [0.793, 10.132, 1.693], [13.207, 6.446, 14.512], [4.21, 5.133, 2.738], [1.292, 11.231, 12.526], [10.873, 3.343, 14.133]]}}, "run_times": ["melt and quench on a learned NEP in LAMMPS, and an anneal on PET-MAD-S 1.6, 6 runs (98 to 102 atoms): 952 to 1,111 s each on 4 vCPUs (AMD EPYC).", "r²SCAN+rVV10 relaxation in VASP, 6 runs (98 to 102 atoms): 585 to 1,316 s each on 16 vCPUs (AMD EPYC, Intel Xeon).", "r²SCAN response to a field in VASP, 2 runs (98 to 102 atoms): 1,867 to 3,390 s each on 16 vCPUs (Intel Xeon).", "r²SCAN+rVV10 force constants in VASP, with no result: 378 s on 16 vCPUs (AMD EPYC).", "r²SCAN+rVV10 elastic constants in VASP, 6 runs (98 to 102 atoms): 629 to 1,150 s each on 16 vCPUs (AMD EPYC, Intel Xeon).", "HSE06 levels in VASP, 4 runs (98 to 102 atoms): 130 to 201 s each on 16 vCPUs (AMD EPYC, Intel Xeon).", "r²SCAN optical spectrum in VASP, 4 runs (98 to 102 atoms): 354 to 620 s each on 16 vCPUs (AMD EPYC, Intel Xeon).", "r²SCAN+rVV10 force constants in VASP (102 atoms): 868 s on 16 vCPUs (AMD EPYC).", "r²SCAN response to a field in VASP, with no result, 2 runs: 109 to 127 s each on 16 vCPUs (AMD EPYC)."]}